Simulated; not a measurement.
{"formula": "Gd2CoSiI2", "space_group": "P3m1", "property": "Mössbauer parameters", "of": {"nucleus": "155Gd"}, "method": {"name": "r²SCAN+rVV10", "program": "dft", "known_error": "In our tests its isomer shifts missed 17 measured ones by 0.02 mm/s on average, of a range of 0.7."}, "notes": ["The parameters are for atoms at rest. Velocities are for the γ ray of 86.5 keV. The coupling is eQVzz, for the ground level's tabulated quadrupole moment Q of +1270 mb (Stone, IAEA, INDC(NDS)-0833, 2021). A site's number counts its element's sites in the structure's order.", "The isomer shift is against a source in SmPd₃, from the density at the nucleus by a straight line that is fitted to the measured shifts of 17 sites. Thirteen of those sites are in closely related silicides, and none is in an oxide. In our tests on three metals, Vzz was 0.4 to 1.6 times the measured one.", "Spin–orbit coupling is left out, which can move the gradients at and beside Gd and I. In our tests it moved some heavy elements' by next to nothing, and Bi's in Bi₂Se₃ by over half.", "The gradients are those of the magnetic state, whose order, uneven filling of the orbitals or slight distortion can give a site a gradient or an asymmetry that the structure's symmetry forbids.", "The remaining notes are on the crystal's structure and ground state.", "Without a U, r²SCAN+rVV10 can turn an insulating oxide or halide with moments into a metal.", "r²SCAN+rVV10 can give a metal moments that are too large, or that the real one lacks, and can choose the wrong order."], "caution": "The crystal's structure or ground state is in some doubt; see the notes after the results.", "values": {"sites": {"Gd1": {"isomer_shift_mm_per_s": 0.46, "quadrupole_coupling_mm_per_s": -2.33, "Vzz_1e21_V_per_m2": -5.29, "asymmetry": 0, "Vzz_axis": "along c"}, "Gd2": {"isomer_shift_mm_per_s": 0.47, "quadrupole_coupling_mm_per_s": -2.46, "Vzz_1e21_V_per_m2": -5.6, "asymmetry": 0, "Vzz_axis": "along c"}}, "mean_isomer_shift_mm_per_s": 0.47}, "structure": {"cell": {"a": 4.027, "c": 11.578}, "sites": [["Gd", "1a", 0, 0, 0], ["Gd", "1a", 0, 0, 0.3308], ["Co", "1b", "1/3", "2/3", 0.162], ["Si", "1c", "2/3", "1/3", 0.1688], ["I", "1b", "1/3", "2/3", 0.5156], ["I", "1c", "2/3", "1/3", 0.8158]], "relaxed_in": "r²SCAN+rVV10", "starting_structure": "a calculated one from the Open Quantum Materials Database"}, "ground_state": {"method": "r²SCAN+rVV10", "program": "dft", "energy_above_hull_meV_per_atom": 0, "magnetic_order": "ferrimagnetic", "kind_of_order_is_decided_in_this_method": false}, "notes_on_the_results": {"notes": ["No hyperfine field is given, since in our tests at Eu and Gd its contact part was 3 to 8 times the whole measured field.", "The remaining notes are on the crystal's structure and ground state.", "The magnetic order is undecided, since the lowest states are too close to rank with confidence."]}, "run_times": {"this_property": ["r²SCAN+rVV10 single point with electric field gradients, 2 runs (6 atoms, spin-polarised): 1.9 min (1,458 k-points) and 5.1 min (2,800 k-points) on 16 vCPUs (Intel Xeon)."]}}